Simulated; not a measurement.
{"formula": "LiAl2(OH)6Cl", "space_group": "P6_3/mcm", "property": "lattice thermal conductivity", "of": {"temperature_K": 300}, "method": {"name": "the phonons' Boltzmann equation with three-phonon, four-phonon and isotope scattering, and wave-like tunnelling between branches, on forces from r²SCAN+rVV10", "program": "The DFT code, phono3py 4.13 and FourPhonon 1.3, with our own scripts for the force constants", "known_error": "In our tests near 300 K, some in PBEsol, crystals that were too anharmonic for this method or had imaginary modes came out at 0.3 to 4 times the measured value."}, "notes": ["The crystal is taken as perfectly ordered, and any mixing of its elements on one kind of site, as in a solid solution, would usually lower the conductivity, and greatly if their masses differ widely.", "Wavevectors q are in the reciprocal axes of the conventional cell.", "The remaining notes are on the crystal's structure and ground state.", "The gap in r²SCAN+rVV10 is typically 20 to 30% too narrow, by our tests."], "caution": "Some of these results are doubtful; see the notes after them.", "values": {"conductivity_W_per_m_K": null}, "structure": {"cell": {"a": 5.077, "c": 14.2}, "sites": [["Li", "2b", 0, 0, 0], ["Al", "4d", "1/3", "2/3", 0], ["O", "12k", 0.3656, 0, 0.0684], ["H", "12k", 0.3119, 0, 0.1338], ["Cl", "2a", 0, 0, 0.25]], "relaxed_in": "r²SCAN+rVV10", "starting_structure": "a calculated one from the Materials Project"}, "ground_state": {"method": "r²SCAN+rVV10", "program": "dft", "energy_above_hull_meV_per_atom": 0, "magnetic_order": "none"}, "notes_on_the_results": {"notes": ["The conductivity isn't settled, since the calculation gives its phonons a mean width of 16.6% of their frequencies, counting none as over 100%, which is too wide for the method, whose limit is 8%. That width may be the method's error, since the crystal has stiff bonds, with phonons up to 3719 cm⁻¹, and where such bonds swing, as in a molecular ion, this method can overstate four-phonon scattering. Without four-phonon scattering, whose calculated rates are unsure once they are so high, the mean width would be 2.5%. The fitted force constants give no imaginary phonon.", "Much of the heat would pass by tunnelling between modes, which this method overestimates in a crystal of weakly bound layers, chains or molecules. The solution itself came to 3.62 W/(m K), as a mean over directions. That and the figures below may be far off, and count as no values. In our tests, crystals that were too anharmonic mostly came out at 0.4 to 0.9 times their measured conductivities, but CuI at 4 times. The force constants were fitted to the forces in 44 randomly displaced supercells, with Born charges found by perturbation theory with r²SCAN.", "By direction, the solution came to 4.55 W/(m K) in the plane of a and b, and 1.76 along c. The lowest isn't settled, since much of it is tunnelling between modes, which this method overestimates across weakly bound layers or chains.", "The heat capacity is 2.33 MJ/(m³ K). In displacements as large as classical thermal motion's, the cubic forces are 17% of the harmonic ones. The strongest bonds set that figure, which says little of a loosely held atom. Over all the modes, most of which carry little heat, the phonons' widths are on average 16.6% of their frequencies, and would be 2.5% without four-phonon scattering. Four-phonon collisions make 28% of the scattering of those that carry the heat.", "Half of the heat is carried by phonons below 108 cm⁻¹, and nine tenths below 318, in a spectrum that reaches 3719 and whose widest gap runs from 1007 to 3626. Half is carried by free paths of over 9.1 nm, in modes that hold 2.0% of the heat capacity. Half is carried by phonons that are faster than 3.9 km/s, and half by those that live longer than 2.1 ps. These medians follow whichever modes still carry the heat, so more scattering can raise them.", "By frequency, in steps of 50 cm⁻¹ from zero, the shares of the heat are 11, 29, 27, 11, 4, 6 and 7%, with 5% above 350. By branch, counted from the lowest at each wavevector, the first 6 carry 9, 16, 5, 2, 9 and 3%, and the other 90 together 57%.", "These are the 8 modes with the largest shares of the heat on this mesh of 147 wavevectors, each with its number of equivalent wavevectors, its frequency, speed and lifetime, and their joint share: branch 2 at q = (1/7, 0, 1/3), ×12, 55 cm⁻¹, 3.9 km/s, 8.5 ps, 7.8%; branch 2 at q = (1/7, 0, 0), ×6, 51 cm⁻¹, 4.0 km/s, 11 ps, 6.2%; branch 9 at q = (1/7, 0, 1/3), ×12, 108 cm⁻¹, 7.0 km/s, 2.7 ps, 5.5%; branch 9 at q = (1/7, 0, 0), ×6, 103 cm⁻¹, 8.0 km/s, 3.0 ps, 3.9%; branch 5 at q = (0, 0, 1/3), ×2, 42 cm⁻¹, 5.1 km/s, 12 ps, 3.0%; branch 3 at q = (1/7, 0, 1/3), ×12, 64 cm⁻¹, 4.0 km/s, 4.2 ps, 2.9%; branch 1 at q = (1/7, 0, 0), ×6, 27 cm⁻¹, 2.8 km/s, 10 ps, 2.9%; branch 10 at q = (1/7, 0, 1/3), ×12, 115 cm⁻¹, 5.9 km/s, 1.9 ps, 2.7%. The modes nearest Γ also stand for the longer waves that the mesh misses, so their shares, and those of the lowest frequencies, depend on the mesh. The four-phonon rates are sampled at random, so the lifetime and share of a mode that is scattered mostly that way can be far off.", "It would be 48% higher without four-phonon scattering, 2% higher with one isotope of each element, and 1% lower by relaxation times, which treat every collision as resisting the flow. Tunnelling between modes gives 20% of it, or 0.73 W/(m K), which is left out of the shares of the heat above. Our own correction for the longest sound waves, which phono3py's mesh samples poorly, gives 9% of the conductivity. In grains of 100 nm, whose walls scatter every phonon, it is 3.22 W/(m K), or 89% as much. Of the heat in those grains, tunnelling aside, half is carried below 112 cm⁻¹ and nine tenths below 318, and the lowest three branches carry 25%. Tunnelling isn't calculated again for the mean values without four-phonon scattering, with one isotope of each element and in grains, but is held at 0.73 W/(m K).", "By the fitted force constants, the lowest optical mode at Γ is 35 cm⁻¹, moving the atoms mostly perpendicular to c, with 58% of its kinetic energy on O and 34% on Al; and the lowest mode of the waves that double the cell, at A, is 25 cm⁻¹, moving the atoms mostly perpendicular to c, with 52% of its kinetic energy on O, 30% on Al and 11% on Cl. Under 40 cm⁻¹ the fit can be off by tens of cm⁻¹, and can hide a weak instability.", "At 300 K its phonons are strongly damped. Heat then also shifts their frequencies, which is left out, and can change the value by a third or more. The widths and the four-phonon share may be too high, and the conductivity too low, since the crystal has stiff bonds, with phonons up to 3719 cm⁻¹, and where such bonds swing, as in a molecular ion, this method can overstate four-phonon scattering. Hydrogen's zero-point motion is large, and its effect on the force constants is left out. In our test, r²SCAN gave LiH 1.5 times its measured conductivity, and NaH 3 times a pressed pellet's.", "A separate calculation of its harmonic spectrum, by frozen waves, found no imaginary mode at its own wavevectors."]}, "run_times": {"this_property": ["Drawing of randomly displaced supercells: 2 s on 4 vCPUs (Intel Xeon).", "r²SCAN+rVV10 single point, 48 runs: from 6 s (96 atoms, 3 k-points) to 30 s (160 atoms, 2×2×2 k-mesh) on 16 vCPUs, summing to 9.6 min.", "r²SCAN DFPT permittivity and Born charges with their ground state (32 atoms, 50 k-points, further k-points of its own for the field's response): 15 s on 16 vCPUs (AMD EPYC).", "phono3py and FourPhonon, phonon Boltzmann transport with three-phonon scattering and randomly sampled four-phonon processes, after a fit of force constants to given forces (32 atoms, 147 three-phonon q-points): 3.4 min on 16 vCPUs (AMD EPYC).", "Together these used 3.5 vCPU-hours."]}}